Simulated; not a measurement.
{"formula": "PdPtZn", "space_group": "Cmcm", "property": "plasma frequency and Fermi velocity", "method": {"name": "r²SCAN", "program": "The DFT code and BoltzTraP2 26.3.1", "known_error": "In our tests on 28 metals, its plasma frequencies missed the measured ones by 13% in the median and were mostly too high, most of all in the magnets Fe and FeSn, at 1.7 and 2.6 times the measured."}, "notes": ["BoltzTraP2 interpolated the bands from 2621 irreducible k-points. The sums over the Fermi surface are at 300 K, without spin–orbit coupling. The plasma frequency is Drude's, unscreened. All electrons are taken to have one mean free path λ, which isn't calculated. Correlations that make electrons heavier are left out."], "values": {"plasma_frequency_eV": 6.69, "rms_fermi_velocity_1e5_m_per_s": 7.82, "resistivity_times_mean_free_path_1e-16_ohm_m2": 9.14, "lowest_plasma_frequency_eV": 6.61, "highest_plasma_frequency_eV": 6.82, "resistivity_times_mean_free_path_along_best_axis_1e-16_ohm_m2": 8.75, "resistivity_times_mean_free_path_along_worst_axis_1e-16_ohm_m2": 9.95}, "structure": {"cell": {"a": 4.016, "b": 10.692, "c": 4.011}, "sites": [["Pd", "4c", 0, 0.0932, 0.25], ["Pt", "4c", 0, 0.4067, 0.25], ["Zn", "4c", 0, 0.7505, 0.25]], "relaxed_in": "r²SCAN", "starting_structure": "a calculated one from the Alexandria database"}, "ground_state": {"method": "r²SCAN", "program": "dft", "energy_above_hull_meV_per_atom": 7, "magnetic_order": "none"}, "notes_on_the_results": {"notes": ["The plasma frequency is 6.82 eV along c, 6.63 along a and 6.61 along b, with a root mean square of 6.69. On their own k-mesh, these sums have 0.40 states per eV and atom at the Fermi level.", "The resistivity times λ is 8.75 × 10⁻¹⁶ Ω m² along c, 8.80 along a and 9.95 along b, with a harmonic mean of 9.14."]}, "run_times": {"this_property": ["r²SCAN single point with band energies, 4 runs (6 atoms, 512 k-points): from 29 s (bands at 156 k-points) to 55 s (bands at 320 k-points) on 4 vCPUs (Intel Xeon), summing to 2.8 min.", "r²SCAN single point with band energies, 4 runs (6 atoms, 512 k-points): from 9 s (bands at 375 k-points) to 23 s (bands at 1,311 k-points) on 16 vCPUs, summing to 59 s.", "BoltzTraP2, band interpolation and Boltzmann transport, 4 runs (6 atoms, 5 bands): from 11 s (156 irreducible k-points) to 45 s (2,621 irreducible k-points) on 4 vCPUs (AMD EPYC), summing to 79 s.", "Together these used 32 vCPU-minutes."]}}